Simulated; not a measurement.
{"formula": "MoCoRu2", "space_group": "P4/mmm", "property": "magnetic ordering temperature, exchange couplings and magnons", "method": {"name": "r²SCAN linear response, with a classical Monte Carlo", "program": "The DFT code and UppASD 6.0.2"}, "notes": ["The spins are turned slightly, with all the electrons free to relax, and the energy is mapped on E = −Σ J e·e over pairs of unit vectors, so a positive J favours parallel spins.", "The Curie–Weiss temperature is much rougher than an ordering temperature, and can have the wrong sign where couplings compete.", "A coupling's neighbours are the number of such pairs that an atom of its first site has, on average.", "The remaining notes are on the crystal's structure and ground state.", "r²SCAN puts the magnetic metals Cr, Fe and Co too low in energy beside many of their compounds, so one that has been made can seem unstable, most of all where that element is among its competing phases.", "r²SCAN can give a metal moments that are too large, or that the real one lacks, and can choose the wrong order."], "caution": "Some of these results are doubtful; see the notes after them.", "structure": {"cell": {"a": 3.778, "c": 3.717}, "sites": [["Mo", "1a", 0, 0, 0], ["Co", "1c", 0.5, 0.5, 0], ["Ru", "2e", 0, 0.5, 0.5]], "relaxed_in": "r²SCAN", "starting_structure": "a calculated one from the Alexandria database"}, "values": {"neel_temperature_K": 168, "mean_field_temperature_K": 234, "curie_weiss_temperature_K": 31, "model_keeps_the_order": true, "magnon_bandwidth_meV": 405, "fastest_magnon_speed_km_per_s": 86, "slowest_magnon_speed_km_per_s": 63, "mean_spins_with_what_they_induce_μB": {"Co": 0.72}, "chief_couplings": [{"pair": "Co–Co", "distance_Å": 3.72, "neighbours": 2, "spins": "parallel", "J_meV": 16.3}, {"pair": "Co–Co", "distance_Å": 3.78, "neighbours": 2, "spins": "opposed", "J_meV": -6.1}, {"pair": "Co–Co", "distance_Å": 3.78, "neighbours": 2, "spins": "parallel", "J_meV": 4.3}, {"pair": "Co–Co", "distance_Å": 5.3, "neighbours": 4, "spins": "opposed", "J_meV": -3.6}, {"pair": "Co–Co", "distance_Å": 5.3, "neighbours": 4, "spins": "parallel", "J_meV": -1.9}, {"pair": "Co–Co", "distance_Å": 5.34, "neighbours": 4, "spins": "opposed", "J_meV": -3.4}, {"pair": "Co–Co", "distance_Å": 7.56, "neighbours": 4, "spins": "parallel", "J_meV": 1.7}, {"pair": "Co–Co", "distance_Å": 8.42, "neighbours": 4, "spins": "parallel", "J_meV": 1.4}, {"pair": "Co–Co", "distance_Å": 8.42, "neighbours": 4, "spins": "parallel", "J_meV": -0.6}]}, "ground_state": {"method": "r²SCAN", "program": "dft", "energy_above_hull_meV_per_atom": 109, "magnetic_order": "antiferromagnetic"}, "notes_on_the_results": {"notes": ["The state that began with all its spins parallel has moments of quite other sizes, and lies 10 meV per spin above this order in r²SCAN, which is far less than in the model. So its spins don't follow the model, and none of these values can be relied on.", "In this calculation it is a metal. The moment on Ru (0.20 μB) counts as induced, and not as a spin. Induced moments are by Hirshfeld's partitioning.", "All of one atom's couplings add up to: Co +89.0 meV. In such a sum each counts as positive where it favours this order. The model fades them out between 12 and 24 Å, and each sum is of the faded ones, though the chief couplings are given whole. Pairs that the crystal's symmetry relates have different couplings in this order, which no Heisenberg model on a rigid lattice would give. One cause may be that the order strains the cell, so that the pairs' lengths differ from those listed by up to 0.05 Å. The couplings are therefore averaged for all but the magnons, and then add up to: Co +60.5 meV. In the model, parallel spins lie 26 meV per spin above this order, with the structure held.", "In the model this order is stable against every small turn, so no spiral, canting or other order lies lower.", "Moments this small change their size as they turn, which the model leaves out, so the temperatures may be wrong by a factor of two or more. Couplings that oppose this order cancel 31% of those that favour it. The Monte Carlo's figure is sensitive to errors in that share.", "The magnons are from linear spin-wave theory without anisotropy. The higher magnons would be broadened by the electrons' spin flips. The model holds these small moments at a fixed size, so its magnons may be far off.", "The response is on a k-mesh of 1,000 points, with a smearing of 0.1 eV.", "A metal's distant couplings converge slowly. In our test on 142 metals of up to 16 atoms, by the force theorem, a k-mesh 1.5 times as fine, with the couplings faded out by 36 Å, changed the mean-field temperature by a median 1%. It changed those stiffnesses and magnon speeds that we would give as values by a median 3%, and one in ten by over 14%, and it reversed the order's stability against small turns in 9 of the metals.", "The remaining notes are on the crystal's structure and ground state.", "In its magnetic order, a distortion strains the crystal by up to 0.7%, which is averaged out in the structure that is given."]}, "run_times": {"this_property": ["r²SCAN single point (8 atoms, 144 k-points, spin-polarised, light settings): 19 s on 4 vCPUs (Intel Xeon).", "r²SCAN single point with exchange couplings (8 atoms, 1,000 k-points, spin-polarised): 20 min on 8 vCPUs (Intel Xeon).", "UppASD, classical Heisenberg Monte Carlo temperature scan with the model's ground state and spin waves (2 spins and 1,060 couplings per cell, supercells of some thousands of spins): 4.0 min on 4 vCPUs (AMD EPYC).", "Together these used 3.0 vCPU-hours."]}}